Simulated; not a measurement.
{"formula": "BaAs2", "space_group": "Pc", "property": "point defect", "of": {"defect": "interstitial H"}, "method": {"name": "r²SCAN+rVV10 supercell at one k-point, searched from several starting structures in PBEsol, corrected for its size, and set against HSE06's band edges", "program": "VASP 6.6.1, with our DFT code for the band edges and the permittivity, and pydefect 0.10.1 for the correction", "known_error": "Hydrogen's levels were 0.07 eV from measured ones on average in eight semiconductors; formation energies were 0.5 eV off for Schottky and Frenkel pairs, nearly all in halides, and a like calculation of neutral oxygen vacancies was 0.8 eV off."}, "notes": ["Charges from +1 to −1 were calculated, in a supercell of 54 atoms whose images lie 10.4 Å apart. There, at one mean-value k-point, away from Γ, VASP relaxed 13 defect structures with PBEsol, and then, with r²SCAN+rVV10, the best at each charge that the defect held. A relaxation stops, often at its first step in the second functional, once it is predicted to gain under 4 meV more in the first or 8 meV in the second, and that gain is counted. One that runs out of steps may have up to 50 meV left. The size correction (after Kumagai and Oba) uses a static permittivity of 16 to 22 by axis.", "H₂ is taken as no richer than at 1000 K and 1 bar, and all else is at 0 K."], "caution": "Some of these results are doubtful; see the notes after them.", "structure": {"cell": {"a": 6.58, "b": 12.606, "c": 8.099, "beta": 127.96}, "sites": [["Ba", "2a", 0, 0.0771, 0], ["Ba", "2a", 0.2791, 0.2741, 0.5697], ["Ba", "2a", 0.5516, 0.4163, 0.2027], ["As", "2a", 0.1051, 0.4885, 0.2394], ["As", "2a", 0.4305, 0.0777, 0.9055], ["As", "2a", 0.5727, 0.1083, 0.4622], ["As", "2a", 0.7189, 0.155, 0.2526], ["As", "2a", 0.8529, 0.3439, 1.0026], ["As", "2a", 0.898, 0.3467, 0.7138]], "relaxed_in": "r²SCAN+rVV10", "starting_structure": "a measured one from the Crystallography Open Database"}, "values": {"host_band_gap_eV": 0.82, "stable_charges": [1, -1], "further_charges_may_be_stable": true, "transition_levels": [{"charges": "+1/-1", "above_valence_band_eV": 0.74, "below_conduction_band_eV": 0.08}], "formation_energy_with_fermi_level_at_valence_band_top_eV": {"+1": 0.74, "-1": 2.22}, "formation_energy_with_fermi_level_in_mid_gap_eV": 1.15, "growth_for_these_energies": {"favours_the_defect": "most", "chemical_potentials_from_elements_at_0_K_eV": {"H": -0.71}, "in_equilibrium_with": ["H₂ gas at 1000 K and 1 bar"]}}, "ground_state": {"method": "r²SCAN+rVV10", "program": "our DFT code", "energy_above_hull_meV_per_atom": 0, "magnetic_order": "none"}, "notes_on_the_results": {"notes": ["Aligned by the mean electrostatic potential, HSE06's valence-band top lies 0.19 eV below r²SCAN+rVV10's, and its conduction-band bottom 0.13 eV above r²SCAN+rVV10's, whose gap is 0.50 eV with the supercell's settings. Unless it is said below, a deep level stays put while those edges move, so its depth changes by that edge's shift.", "The level (+1/−1) takes more than one electron at once, but there the charge 0 lies 0.06 eV higher by a hydrogen-like estimate, so near that a negative U isn't shown.", "At a charge of +1, it has 1 As at 1.60 Å. At a charge of −1, it has 1 As at 1.58 Å.", "The level (+1/−1) lies so near the conduction-band bottom that the charge −1 may not be stable. Only its likeliest places were calculated, so a lower one may have been missed. Only the nearest neighbours are listed, so longer bonds may be left out.", "The remaining notes are on the crystal's structure and ground state.", "At its size, the gap in r²SCAN+rVV10 is typically 20 to 40% too narrow, by our tests, and can be under half the real one."]}, "run_times": {"this_property": ["Our DFT code, r²SCAN single point (18 atoms, 18 k-points): 29 s on 4 vCPUs (AMD EPYC).", "Our DFT code, r²SCAN single point (18 atoms, 80 k-points): 26 s on 16 vCPUs (AMD EPYC).", "Our DFT code, r²SCAN single point with band energies, 2 runs (18 atoms, 48 k-points): 47 s (bands at 21 k-points) and 56 s (bands at 108 k-points) on 16 vCPUs (AMD EPYC).", "Our DFT code, r²SCAN single point with band energies (18 atoms, 40 k-points, bands at 4 k-points): 43 s on 4 vCPUs (AMD EPYC).", "Our DFT code, HSE06 single point with band energies (18 atoms, 32 k-points, bands at 5 k-points): 5.3 min on 32 vCPUs (AMD EPYC).", "Our DFT code, r²SCAN DFPT Γ-point phonons, permittivity and Born charges with their ground state (18 atoms, 80 k-points, 196-point k-mesh for the density and further k-points of its own for the field's response): 11 min on 16 vCPUs (AMD EPYC).", "pydefect, finite-size charge corrections, 13 runs: 2 to 3 s each on 4 vCPUs, summing to 28 s.", "Its runs, timed or not, include those on the perfect crystal, and any on an element, but not those behind its hull of competing phases."]}}